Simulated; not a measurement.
{"formula": "Bi14O16(SeO4)5", "space_group": "C2", "property": "point defect", "of": {"defect": "Bi vacancy", "site": ["Bi", "4c", 0.2441, 0, 0.8178]}, "method": {"name": "HSE06 supercell at one k-point, with the atoms held where r²SCAN left them after a search in PBEsol, and corrected for its size", "program": "VASP 6.6.1, with our DFT code for the band gap and the permittivities, and pydefect 0.10.1 for the correction", "known_error": "This sort of defect wasn't checked systematically, but donors' levels deeper than 0.1 eV were 0.3 eV from measured ones on average, and anion vacancies' 0.5 eV."}, "notes": ["Each charge's spin was chosen at a k-point that splits degenerate levels, and in PBEsol unless another came close there, so a higher one may be the true one. Only the nearest neighbours are listed, so longer bonds may be left out.", "In such a compound of Bi, HSE06's gap may be too wide as well as too narrow, and the levels' depths err with it.", "The remaining notes are on the crystal's structure and ground state.", "With spin–orbit coupling a gap in r²SCAN is usually too narrow, so it needn't be nearer the real one than the gap without."], "caution": "Some of these results are doubtful; see the notes after them.", "values": {"host_band_gap_eV": 3.86, "stable_charges": [1, -3], "transition_levels": [{"charges": "+1/-3", "above_valence_band_eV": 1.69, "below_conduction_band_eV": 2.17}]}, "structure": {"cell": {"a": 35.095, "b": 5.72, "c": 8.316, "beta": 101.44}, "sites": [["Bi", "4c", 0.0262, 0.0028, 0.3217], ["Bi", "4c", 0.0513, 0.499, 0.6129], ["Bi", "4c", 0.1021, 0.4945, 0.2621], ["Bi", "4c", 0.1314, 0.9895, 0.5538], ["Bi", "4c", 0.1788, 0.0031, 0.2172], ["Bi", "4c", 0.2107, 0.5707, 0.5323], ["Bi", "4c", 0.2441, 0, 0.8178], ["Se", "2a", 0, 0.4949, 0], ["Se", "4c", 0.0796, 0.0038, 0.938], ["Se", "4c", 0.1682, 0.5238, 0.893], ["O", "2b", 0, 0.2317, 0.5], ["O", "2b", 0, 0.7249, 0.5], ["O", "4c", 0.0132, 0.3366, 0.8538], ["O", "4c", 0.0356, 0.6575, 0.1016], ["O", "4c", 0.0443, 0.8658, 0.8116], ["O", "4c", 0.0669, 0.1319, 0.0991], ["O", "4c", 0.0732, 0.2731, 0.4307], ["O", "4c", 0.0778, 0.7592, 0.4444], ["O", "4c", 0.0967, 0.1939, 0.823], ["O", "4c", 0.1139, 0.8183, 0.0203], ["O", "4c", 0.1344, 0.5819, 0.7304], ["O", "4c", 0.1479, 0.2227, 0.3695], ["O", "4c", 0.1519, 0.7395, 0.3828], ["O", "4c", 0.1575, 0.4089, 0.0602], ["O", "4c", 0.1938, 0.7643, 0.9525], ["O", "4c", 0.1997, 0.9244, 0.6181], ["O", "4c", 0.1992, 0.3426, 0.8296], ["O", "4c", 0.2295, 0.7376, 0.3308], ["O", "4c", 0.232, 0.2197, 0.3066]], "relaxed_in": "r²SCAN", "starting_structure": "a guess, made by putting other elements into another crystal's structure, and relaxing or resizing it with learned potentials"}, "ground_state": {"method": "r²SCAN", "program": "our DFT code", "energy_above_hull_meV_per_atom": 0, "magnetic_order": "none"}, "notes_on_the_results": {"notes": ["Charges from +1 to −3 were calculated, in a supercell of 110 atoms whose images lie 10.1 Å apart. There, at one mean-value k-point, away from Γ, VASP relaxed 44 defect structures with PBEsol, and then, with r²SCAN, the best at each charge that the defect held. A relaxation stops, often at its first step in the second functional, once it is predicted to gain under 4 meV more in the first or 8 meV in the second, and that gain is counted. One that runs out of steps may have up to 50 meV left. The size correction (after Kumagai and Oba) uses a static permittivity of 22 to 47 by axis. Of three sites it is on the one that is lowest at a charge of −3, by 0.84 and 0.88 eV in PBEsol. Its other charges were started only there, and on another site its levels may differ. Of the seven sites that Bi has, only three were calculated.", "VASP then ran HSE06 on five of the defect's structures and on the perfect cell, with the atoms held. Those are the states that were stable in r²SCAN or might become so, and the hybrid hasn't tested any other charge. The valence-band top is the perfect cell's highest level, moved by r²SCAN's step from its k-point to the true top, and the gap of 3.9 eV is HSE06's by our DFT code. These values leave out spin–orbit coupling, which narrows the ground state's gap by 0.38 eV.", "As the Fermi level rises through the gap, the defect's charge goes from +1 to −3. (+1/−3) lies 1.69 eV above the valence-band top and 2.17 eV below the conduction-band bottom. It takes more than one electron at once (negative U), and there the charge 0 lies 0.17 eV higher, −1 lies 0.40 eV higher and −2 lies 0.60 eV higher.", "Counting from the valence-band top, the study from r²SCAN's energies, in the same gap, has (+1/−3) at 1.64 eV.", "At a charge of −3, its 4 nearest O (at first 2.09 to 2.53 Å away) move by 0.1 to 0.5 Å outwards. At a charge of +1, with two unpaired electrons and 96% of the atoms' spin on two O, one O atom nearby moves 1.3 Å, and then has 1 O at 1.23 Å, while one other O atom moves 0.9 Å towards the site.", "At a charge of +1, HSE06 leaves a force of 1.2 eV/Å, net of any in the perfect cell, on an atom, so that state might gain up to some tenths of an eV by relaxing.", "At a charge of −1 or above, the vacancy's holes can bond the anions around it in many ways. So further starting structures brought those anions together, or moved one towards the empty site. The most promising new structures, if any, were also relaxed in r²SCAN, and count where it finds them clearly lower. A still lower one isn't ruled out. Not every starting structure settled in the search for a distortion that traps a hole at a charge of −3, so a lower state at a charge of −2 may have been missed.", "The remaining notes are on the crystal's structure and ground state.", "The ground state's band edges weren't searched for again with spin–orbit coupling, so its gap with that may be too wide.", "Without spin–orbit coupling, a wide gap in r²SCAN of an oxide of Bi is typically within about 10% of the measured edge of absorption."]}, "run_times": {"this_property": ["Our DFT code, r²SCAN single point (55 atoms, 60 k-points): 39 s on 16 vCPUs (AMD EPYC).", "Our DFT code, HSE06 single point with band energies (55 atoms, 15 k-points, bands at 3 k-points): 7.6 min on 32 vCPUs (AMD EPYC).", "Our DFT code, r²SCAN single point with band energies (55 atoms, 25 k-points, bands at 4 k-points): 28 s on 16 vCPUs (AMD EPYC).", "Our DFT code, r²SCAN DFPT Γ-point phonons, permittivity and Born charges with their ground state (55 atoms, 15 k-points, further k-points of its own for the field's response): 10 min on 16 vCPUs (AMD EPYC).", "Our DFT code, r²SCAN DFPT Γ-point phonons with their ground state (55 atoms, 60 k-points): 51 min on 16 vCPUs (AMD EPYC).", "pydefect, finite-size charge corrections, 57 runs: 2 to 6 s each on 4 vCPUs, summing to 2.4 min.", "Its runs, timed or not, include those on the perfect crystal, and the semilocal search for the defect's structures."]}}